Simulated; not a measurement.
{"formula": "Fe2(C2O4)(HPO4)2·2H2O", "space_group": "P-1", "property": "phonon spectrum", "method": {"name": "harmonic phonons by finite displacements in r²SCAN+U+rVV10", "program": "The DFT code for the forces and phonopy 4.13 for the interpolation, with our own scripts for the force constants and sums", "known_error": "In our tests of r²SCAN on magnetic insulators, mostly with a U, the highest optical frequency at Γ, without any longitudinal shift, was typically 1% from the measured one and at worst 35% (17 crystals), and the entropy, which lacks the spins' part, up to 22% too low (4)."}, "notes": ["The force constants are from frozen waves at 8 distinct wavevectors, on a superlattice that is at least 9 Å across.", "The LO–TO splitting is from Born charges and ε∞ found by perturbation theory with PBEsol+U, on the crystal as relaxed in PBEsol+U, with a U of 3.5 eV on Fe, so the longitudinal modes and the highest frequency are less sure than the rest.", "The optical frequencies at Γ are without the shift of the longitudinal modes.", "The sums over the modes are given whether or not the crystal survives to each temperature, and leave out anharmonicity, thermal expansion and the spins' part.", "An instability between the calculated wavevectors could be missed, as could a weak one to a uniform strain.", "The Debye temperature is that of a Debye spectrum with the same mean frequency, and can lie far from the usual one, which rests on the sound waves.", "The dispersion's lines are in the reciprocal axes of the conventional cell, and run from Γ up to the wave that doubles the primitive cell. A point with * is interpolated, which is least sure for the lowest branches, and can make a real mode imaginary. At ζ = 0 the longitudinal modes have their shift for that direction. On a superlattice under 10 Å across, a low mode with * can be off by half or more, as one was in our test of HfVGe.", "Wavevectors q are in the reciprocal axes of the conventional cell.", "The remaining notes are on the crystal's structure and ground state.", "In our tests on oxides, the gap in r²SCAN with a U missed measured ones by 0.5 eV on average, and was about as often too wide as too narrow.", "r²SCAN+U+rVV10 can choose the wrong magnetic order, or give one to a crystal that really has none."], "caution": "Some of these results are doubtful; see the notes after them.", "values": {"has_imaginary_modes": false, "highest_frequency_cm-1": 3499, "optical_frequencies_at_gamma_cm-1": [81, 99, 108, 130, 137, 145, 151, 157, 174, 192, 194, 204, 207, 213, 226, 233, 250, 264, 265, 270, 275, 280, 310, 320, 345, 356, 383, 388, 405, 406, 438, 452, 457, 468, 503, 505, 545, 547, 562, 592, 605, 608, 624, 645, 653, 705, 708, 740, 782, 826, 830, 846, 932, 943, 963, 977, 1012, 1036, 1051, 1103, 1120, 1162, 1204, 1357, 1480, 1627, 1631, 1664, 1682, 3153, 3199, 3318, 3321, 3442, 3448], "highest_longitudinal_frequency_at_gamma_cm-1": 3499, "frequencies_at_zone_boundary_cm-1": {"q = (0, 0, 1/2)": [46, 61, 63, 75, 101, 126, 130, 144, 148, 152, 156, 164, 173, 185, 204, 209, 218, 223, 248, 250, 262, 266, 268, 271, 292, 318, 323, 350, 364, 385, 399, 405, 407, 441, 448, 464, 471, 489, 531, 541, 554, 569, 601, 603, 615, 626, 643, 682, 694, 716, 741, 801, 802, 843, 853, 930, 955, 956, 975, 1012, 1040, 1096, 1101, 1149, 1151, 1206, 1359, 1480, 1624, 1639, 1659, 1715, 3154, 3241, 3323, 3326, 3442, 3453], "q = (0, 1/2, 1/2)": [47, 79, 88, 101, 102, 120, 120, 133, 142, 154, 163, 168, 186, 190, 199, 211, 213, 218, 236, 251, 258, 265, 267, 273, 284, 310, 312, 364, 370, 384, 399, 413, 416, 429, 435, 465, 474, 489, 529, 540, 554, 565, 586, 609, 622, 630, 645, 682, 690, 710, 741, 796, 803, 844, 853, 931, 952, 956, 973, 1010, 1045, 1077, 1120, 1143, 1165, 1204, 1359, 1480, 1625, 1636, 1659, 1700, 3155, 3220, 3318, 3325, 3440, 3485], "q = (0, 1/2, 0)": [48, 67, 75, 87, 111, 128, 137, 139, 141, 146, 150, 168, 171, 176, 196, 204, 216, 235, 247, 251, 256, 270, 272, 282, 286, 313, 330, 353, 365, 380, 401, 408, 424, 434, 436, 463, 474, 503, 503, 544, 550, 562, 591, 597, 615, 625, 646, 658, 705, 708, 741, 782, 826, 831, 847, 931, 945, 962, 977, 1014, 1038, 1049, 1106, 1133, 1204, 1234, 1357, 1480, 1626, 1631, 1664, 1707, 3153, 3197, 3319, 3321, 3444, 3475], "q = (1/2, 1/2, 0)": [53, 81, 82, 104, 126, 130, 138, 141, 149, 158, 167, 171, 186, 190, 213, 214, 227, 232, 243, 247, 250, 265, 269, 282, 284, 296, 298, 341, 361, 379, 389, 400, 408, 438, 439, 465, 473, 508, 509, 538, 552, 559, 583, 601, 621, 638, 644, 684, 698, 717, 741, 777, 792, 840, 859, 927, 945, 960, 987, 1034, 1047, 1048, 1115, 1156, 1167, 1212, 1361, 1480, 1630, 1635, 1665, 1668, 3156, 3186, 3321, 3358, 3442, 3453], "q = (1/2, 0, 1/2)": [58, 84, 102, 105, 107, 134, 136, 146, 156, 161, 174, 178, 186, 187, 203, 213, 216, 234, 244, 244, 247, 266, 268, 277, 281, 297, 298, 353, 355, 381, 384, 414, 424, 425, 441, 459, 475, 497, 537, 546, 551, 553, 587, 612, 625, 627, 639, 675, 706, 715, 740, 778, 816, 838, 841, 930, 952, 953, 989, 1019, 1052, 1061, 1135, 1136, 1159, 1207, 1360, 1480, 1628, 1646, 1658, 1669, 3159, 3192, 3336, 3338, 3437, 3452], "q = (1/2, 0, 0)": [65, 74, 84, 92, 111, 122, 125, 147, 153, 158, 177, 181, 183, 196, 196, 205, 233, 236, 246, 248, 256, 260, 264, 271, 272, 310, 312, 337, 360, 378, 386, 415, 425, 425, 448, 456, 474, 507, 508, 540, 556, 556, 589, 608, 623, 633, 638, 682, 698, 720, 741, 777, 791, 841, 858, 927, 946, 961, 988, 1034, 1047, 1059, 1112, 1143, 1173, 1207, 1361, 1480, 1630, 1635, 1665, 1666, 3157, 3186, 3321, 3360, 3438, 3453], "q = (1/2, 1/2, 1/2)": [69, 90, 91, 103, 110, 131, 139, 154, 157, 163, 172, 188, 192, 198, 201, 206, 220, 225, 233, 234, 254, 260, 266, 273, 274, 310, 316, 351, 353, 385, 388, 397, 407, 434, 451, 451, 472, 496, 541, 541, 552, 559, 587, 593, 625, 628, 646, 683, 700, 715, 740, 778, 816, 838, 840, 930, 950, 953, 988, 1019, 1045, 1062, 1141, 1149, 1149, 1207, 1360, 1480, 1628, 1645, 1658, 1672, 3158, 3193, 3335, 3338, 3441, 3453]}, "dispersion_cm-1": {"(ζ, 0, 0)": {"ζ = 0": [0, 0, 0, 81, 99, 108, 130, 137, 145, 151, 157, 174, 194, 196, 207, 208, 215, 227, 233, 253, 265, 270, 275, 280, 280, 313, 320, 356, 359, 384, 388, 405, 409, 447, 452, 458, 474, 505, 509, 545, 549, 562, 592, 606, 608, 624, 645, 656, 705, 717, 740, 788, 827, 830, 846, 932, 943, 963, 977, 1032, 1051, 1073, 1103, 1133, 1178, 1204, 1361, 1480, 1627, 1631, 1664, 1684, 3153, 3200, 3321, 3358, 3442, 3448], "ζ = 1/4*": [40, 53, 75, 86, 107, 117, 138, 144, 149, 153, 165, 168, 176, 195, 196, 210, 220, 233, 248, 254, 260, 265, 267, 275, 279, 312, 316, 342, 363, 382, 390, 408, 414, 434, 451, 457, 476, 504, 511, 542, 552, 560, 591, 603, 623, 628, 644, 658, 702, 719, 740, 791, 803, 839, 850, 929, 945, 962, 984, 1032, 1049, 1066, 1106, 1140, 1174, 1206, 1361, 1480, 1625, 1639, 1658, 1679, 3156, 3192, 3320, 3360, 3440, 3451], "ζ = 1/2": [65, 74, 84, 92, 111, 122, 125, 147, 153, 158, 177, 181, 183, 196, 196, 205, 233, 236, 246, 248, 256, 260, 264, 271, 272, 310, 312, 337, 360, 378, 386, 415, 425, 425, 448, 456, 474, 507, 508, 540, 556, 556, 589, 608, 623, 633, 638, 682, 698, 720, 741, 777, 791, 841, 858, 927, 946, 961, 988, 1034, 1047, 1059, 1112, 1143, 1173, 1207, 1361, 1480, 1630, 1635, 1665, 1666, 3157, 3186, 3321, 3360, 3438, 3453]}, "(0, ζ, 0)": {"ζ = 0": [0, 0, 0, 81, 99, 108, 130, 137, 145, 152, 157, 174, 192, 194, 207, 207, 213, 226, 233, 250, 265, 267, 270, 280, 287, 320, 328, 356, 367, 386, 388, 405, 405, 440, 452, 465, 474, 504, 505, 545, 547, 562, 593, 608, 609, 624, 645, 654, 705, 709, 740, 782, 827, 830, 846, 932, 944, 963, 977, 1014, 1037, 1051, 1103, 1132, 1204, 1231, 1357, 1480, 1627, 1631, 1664, 1704, 3153, 3199, 3319, 3321, 3442, 3479], "ζ = 1/4*": [31, 43, 67, 86, 93, 113, 132, 138, 148, 153, 154, 174, 178, 186, 199, 206, 216, 232, 242, 251, 260, 267, 271, 277, 291, 313, 330, 359, 362, 383, 395, 406, 414, 436, 447, 464, 474, 503, 504, 544, 549, 562, 592, 601, 614, 625, 646, 656, 705, 708, 741, 782, 827, 831, 846, 932, 945, 962, 977, 1014, 1037, 1050, 1104, 1133, 1204, 1233, 1357, 1480, 1626, 1631, 1664, 1706, 3153, 3198, 3318, 3322, 3443, 3477], "ζ = 1/2": [48, 67, 75, 87, 111, 128, 137, 139, 141, 146, 150, 168, 171, 176, 196, 204, 216, 235, 247, 251, 256, 270, 272, 282, 286, 313, 330, 353, 365, 380, 401, 408, 424, 434, 436, 463, 474, 503, 503, 544, 550, 562, 591, 597, 615, 625, 646, 658, 705, 708, 741, 782, 826, 831, 847, 931, 945, 962, 977, 1014, 1038, 1049, 1106, 1133, 1204, 1234, 1357, 1480, 1626, 1631, 1664, 1707, 3153, 3197, 3319, 3321, 3444, 3475]}, "(0, 0, ζ)": {"ζ = 0": [0, 0, 0, 81, 99, 108, 130, 137, 145, 151, 157, 174, 192, 194, 205, 207, 213, 228, 233, 253, 265, 265, 270, 276, 280, 320, 334, 356, 363, 388, 400, 405, 406, 442, 452, 457, 470, 505, 507, 545, 559, 562, 594, 608, 609, 624, 645, 680, 705, 719, 740, 788, 828, 830, 846, 932, 947, 963, 977, 1012, 1051, 1085, 1103, 1128, 1174, 1204, 1359, 1480, 1629, 1631, 1664, 1712, 3153, 3251, 3321, 3329, 3442, 3454], "ζ = 1/4*": [26, 37, 65, 83, 98, 110, 125, 138, 150, 154, 158, 168, 182, 193, 198, 205, 217, 226, 248, 255, 259, 263, 267, 273, 295, 315, 332, 348, 364, 387, 401, 404, 407, 443, 446, 462, 470, 493, 523, 543, 556, 566, 596, 607, 612, 624, 644, 681, 699, 718, 740, 792, 814, 841, 848, 931, 950, 961, 976, 1012, 1045, 1091, 1102, 1134, 1167, 1205, 1359, 1480, 1626, 1636, 1662, 1713, 3153, 3246, 3322, 3327, 3442, 3453], "ζ = 1/2": [46, 61, 63, 75, 101, 126, 130, 144, 148, 152, 156, 164, 173, 185, 204, 209, 218, 223, 248, 250, 262, 266, 268, 271, 292, 318, 323, 350, 364, 385, 399, 405, 407, 441, 448, 464, 471, 489, 531, 541, 554, 569, 601, 603, 615, 626, 643, 682, 694, 716, 741, 801, 802, 843, 853, 930, 955, 956, 975, 1012, 1040, 1096, 1101, 1149, 1151, 1206, 1359, 1480, 1624, 1639, 1659, 1715, 3154, 3241, 3323, 3326, 3442, 3453]}}, "density_of_states": {"bin_width_cm-1": 200, "percent_of_modes": [19, 21, 16, 11, 9, 8, 3, 1, 5, 0, 0, 0, 0, 0, 0, 2, 3, 3]}, "mean_frequency_cm-1": 796, "mean_frequency_by_element_cm-1": {"Fe": 256, "H": 1648, "C": 978, "P": 637, "O": 505}, "debye_temperature_of_the_mean_frequency_K": 1527, "widest_gap_cm-1": 1430, "branch_groups": [{"branches": 37, "range_cm-1": [0, 478], "kinetic_energy_percent": {"O": 72, "Fe": 15}}, {"branches": 5, "range_cm-1": [489, 569], "kinetic_energy_percent": {"O": 71, "P": 18}}, {"branches": 8, "range_cm-1": [582, 725], "kinetic_energy_percent": {"H": 55, "O": 33}}, {"branches": 1, "range_cm-1": [740, 742], "kinetic_energy_percent": {"H": 89}}, {"branches": 4, "range_cm-1": [772, 859], "kinetic_energy_percent": {"H": 48, "C": 27, "O": 24}}, {"branches": 1, "range_cm-1": [927, 933], "kinetic_energy_percent": {"O": 71, "C": 23}}, {"branches": 2, "range_cm-1": [943, 963], "kinetic_energy_percent": {"O": 81, "P": 16}}, {"branches": 1, "range_cm-1": [973, 989], "kinetic_energy_percent": {"O": 65, "P": 28}}, {"branches": 7, "range_cm-1": [1010, 1234], "kinetic_energy_percent": {"O": 47, "H": 27, "P": 26}}, {"branches": 1, "range_cm-1": [1357, 1363], "kinetic_energy_percent": {"O": 55, "C": 45}}, {"branches": 1, "range_cm-1": [1480, 1480], "kinetic_energy_percent": {"C": 67, "O": 33}}, {"branches": 2, "range_cm-1": [1624, 1646], "kinetic_energy_percent": {"H": 71, "C": 18, "O": 11}}, {"branches": 2, "range_cm-1": [1657, 1722], "kinetic_energy_percent": {"C": 55, "O": 23, "H": 22}}, {"branches": 1, "range_cm-1": [3152, 3159], "kinetic_energy_percent": {"H": 93}}, {"branches": 1, "range_cm-1": [3186, 3252], "kinetic_energy_percent": {"H": 93}}, {"branches": 2, "range_cm-1": [3317, 3362], "kinetic_energy_percent": {"H": 94}}, {"branches": 2, "range_cm-1": [3437, 3499], "kinetic_energy_percent": {"H": 94}}], "zero_point_energy_meV_per_atom": 148.0, "vibrational_free_energy_meV_per_atom": {"50 K": 148, "100 K": 147, "200 K": 141, "298 K": 130, "600 K": 69, "1000 K": -57}, "vibrational_entropy_J_per_K_mol_atoms": {"50 K": 0.9, "100 K": 3.2, "200 K": 8.5, "298 K": 13.3, "600 K": 24.8, "1000 K": 35.2}, "isochoric_heat_capacity_J_per_K_mol_atoms": {"50 K": 1.9, "100 K": 5.3, "200 K": 10.3, "298 K": 13.6, "600 K": 18.9, "1000 K": 21.6}, "isochoric_specific_heat_at_298_K_J_per_g_K": 0.828, "mean_on_site_force_constant_N_per_m": {"Fe": 286, "H": 243, "C": 898, "P": 1015, "O": 431}, "rms_displacement_along_one_axis_at_298_K_Å": {"Fe": 0.089, "H": 0.167, "C": 0.095, "P": 0.089, "O": 0.115}, "rms_displacement_along_one_axis_at_0_K_Å": {"Fe": 0.042, "H": 0.136, "C": 0.054, "P": 0.043, "O": 0.063}, "rms_displacement_by_axis_at_298_K_Å": {"Fe": {"a": 0.091, "b": 0.089, "c": 0.088}, "H": {"a": 0.169, "b": 0.164, "c": 0.172}, "C": {"a": 0.094, "b": 0.096, "c": 0.096}, "P": {"a": 0.096, "b": 0.092, "c": 0.082}, "O": {"a": 0.119, "b": 0.115, "c": 0.113}}}, "structure": {"cell": {"a": 4.989, "b": 7.555, "c": 7.571, "alpha": 96.14, "beta": 101.17, "gamma": 107.08}, "sites": [["Fe", "2i", 0.0369, 0.256, 0.2974], ["H", "2i", 0.2521, 0.0823, 0.607], ["H", "2i", 0.253, 0.4009, 0.9787], ["H", "2i", 0.4534, 0.9617, 0.671], ["C", "2i", 0.1251, 0.9735, 0.0533], ["P", "2i", 0.3564, 0.4553, 0.712], ["O", "2i", 0.2039, 0.8529, 0.9715], ["O", "2i", 0.2121, 0.6018, 0.6718], ["O", "2i", 0.2293, 0.0584, 0.2161], ["O", "2i", 0.229, 0.3375, 0.8521], ["O", "2i", 0.2529, 0.9545, 0.6183], ["O", "2i", 0.2973, 0.3077, 0.5418], ["O", "2i", 0.3174, 0.4509, 0.2065]], "relaxed_in": "r²SCAN+U+rVV10 (U = 2.5 eV on Fe)", "starting_structure": "a measured one from the Crystallography Open Database"}, "ground_state": {"method": "r²SCAN+U+rVV10", "program": "dft", "energy_above_hull_meV_per_atom": 31, "magnetic_order": "antiferromagnetic"}, "notes_on_the_results": {"notes": ["The zone's boundary is listed only where a wave doubles the cell. The softest mode there has 54% of its kinetic energy on O, 26% on Fe and 18% on P. O moves furthest.", "The displacements are rough, since they rest on long waves that slide layers, chains or molecules past one another.", "The forces are those of its calculated antiferromagnetic order at 0 K."]}, "run_times": {"this_property": ["r²SCAN+U+rVV10 single point, 352 runs (spin-polarised): from 14 s (26 atoms, 96 k-points) to 2.8 min (52 atoms, 48 k-points) on 16 vCPUs, summing to 7.3 h.", "PBEsol+U single point (26 atoms, 40 k-points, spin-polarised): 15 s on 16 vCPUs (Intel Xeon).", "PBEsol+U relaxation, 2 runs (26 atoms, spin-polarised): 48 s (40 k-points, 10 steps) and 69 s (160 k-points, 2 steps) on 16 vCPUs (Intel Xeon).", "PBEsol+U single point with band energies, 2 runs (26 atoms, 160 k-points, spin-polarised): 63 s (bands at 155 k-points) and 65 s (bands at 85 k-points) on 16 vCPUs (Intel Xeon).", "PBEsol+U DFPT permittivity and Born charges with their ground state (26 atoms, 60 k-points, further k-points of its own for the field's response, spin-polarised): 69 s on 16 vCPUs (Intel Xeon).", "phonopy, phonon spectrum and thermal properties from given force constants (26 atoms): 15 s on 4 vCPUs (AMD EPYC).", "phonopy, phonon density of states from given force constants (26 atoms): 7 s on 4 vCPUs (AMD EPYC).", "phonopy, phonon dispersion from given force constants (26 atoms): 2 s on 4 vCPUs (AMD EPYC).", "Together these used 119 vCPU-hours."]}}